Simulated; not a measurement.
{"formula": "Ba2GdInTe5", "space_group": "Cmc2_1", "property": "relaxed structure and ground state", "method": {"name": "PBEsol", "program": "VASP 6.6.1", "in_general": "The crystal is relaxed with density functional theory in VASP, a plane-wave PAW code, using PBEsol, a GGA functional, with spin. DFT starts from a learned potential's guess (PET-MAD or PET-OMat) where that lies near the starting structure, and from the starting structure too where the guess goes far. A few collinear magnetic orders are tried wherever a moment survives, and the relaxation keeps the starting symmetry unless such an order lowers it. All this is at 0 K, for perfectly ordered crystals, without zero-point energy, spin–orbit coupling, a Hubbard U or long-range dispersion forces. VASP gives the energies, forces and stresses, and our own optimiser moves the atoms and the cell, with the stress corrected for the finite cutoff.", "caveats": ["Spin–orbit coupling, which is left out, may narrow this gap. In our tests on 257 tellurides, pooled over methods from PBE and r²SCAN to hybrids and G₀W₀, it took 0.2 eV off the gap in the median, and up to 0.6."]}, "caution": "Some of these results are doubtful; see the notes after them.", "values": {"volume_Å3_per_atom": 35.11, "density_g_per_cm3": 6.23, "formation_energy_eV_per_atom": -1.31, "band_gap_eV": 0.61, "least_direct_gap_eV": 0.61, "magnetic_order": "antiferromagnetic", "net_spin_moment_μB_per_formula_unit": 0.0, "largest_atomic_spin_moment_μB": 6.9}, "structure": {"cell": {"a": 4.529, "b": 20.036, "c": 13.927}, "sites": [["Ba", "4a", 0, 0.119, 0], ["Ba", "4a", 0, 0.1296, 0.3671], ["Gd", "4a", 0, 0.2084, 0.6665], ["In", "4a", 0, 0.4436, 0.2454], ["Te", "4a", 0, 0.0486, 0.6246], ["Te", "4a", 0, 0.2925, 0.0202], ["Te", "4a", 0, 0.3097, 0.3223], ["Te", "4a", 0, 0.3576, 0.6815], ["Te", "4a", 0, 0.4957, 0.922]], "relaxed_in": "PBEsol", "starting_structure": "a measured one from the Crystallography Open Database", "before_relaxation": {"space_group": "Cmc2_1", "cell": {"a": 4.501, "b": 20.064, "c": 14.078}, "sites": [["Ba", "4a", 0, 0.1191, 0], ["Ba", "4a", 0, 0.1308, 0.3674], ["Gd", "4a", 0, 0.2091, 0.6648], ["In", "4a", 0, 0.4442, 0.2483], ["Te", "4a", 0, 0.0499, 0.631], ["Te", "4a", 0, 0.292, 0.0218], ["Te", "4a", 0, 0.3097, 0.3166], ["Te", "4a", 0, 0.3562, 0.6818], ["Te", "4a", 0, 0.4959, 0.9207]]}}, "measured": ["The calculation began from the structure of COD 4330903 (Yin et al., Inorganic Chemistry, 2012, doi:10.1021/ic301655e)."], "notes_on_the_results": {"notes": ["Relaxed Ba₂GdInTe₅: space group Cmc2_1, 18 atoms in the primitive cell, 35.11 Å³ per atom, 6.23 g/cm³", "Neighbours: Ba1 and Ba2 have 8 Te at 3.43 to 3.94 Å. Gd has 6 Te at 3.00 to 3.25 Å [GdTe₆ octahedron, angles 83 to 96°]. In has 4 Te (1 at 2.74, 2 at 2.83 and 1 at 2.89 Å) [InTe₄, with angles of 95, 106, 107 and 121°]. Te1 has 2 In at 2.83 Å (107° apart), 1 Gd at 3.25 Å and 2 Ba at 3.78 and 3.94 Å. Te2 has 2 Gd at 3.05 Å (96° apart) and 3 Ba (2 at 3.48 and 1 at 3.49 Å). Te3 has 1 In at 2.89 Å, 2 Gd at 3.16 Å and 3 Ba (2 at 3.65 and 1 at 3.66 Å). Te4 has 1 Gd at 3.00 Å and 4 Ba (2 at 3.43 and 2 at 3.45 Å). Te5 has 1 In at 2.74 Å and 4 Ba (2 at 3.47 and 2 at 3.52 Å). The shortest Gd–In distance is 3.95 Å.", "Formation energy: −1.310 eV per atom, from bcc Ba (space group Im-3m), hcp Gd (space group P6_3/mmc, antiferromagnetic in PBEsol, unlike the real metal), tetragonal In (space group I4/mmm) and trigonal Te (space group P3_121).", "Magnetism: undecided, since the lowest states are too close to rank with confidence. One has a net moment of 7.0 μB per formula unit, and the results here are for another, which is antiferromagnetic, with no net moment. Spins are parallel out to 4.53 Å, and opposed in all of the Gd–Gd pairs at 7.51 Å and in none at 9.06 Å. The spins form alternating (001) layers, 7.0 Å apart. The moments within atomic spheres, whose radii are about 0.4 of each atom's shortest bond and so grow with it, are Gd ±6.90 μB.", "No state is clearly lower than this one, of those found from seven collinear starts. On the structure relaxed from parallel spins, rougher runs with fewer k-points give the states these energies in meV per Gd, by the share of Gd–Gd pairs that are opposed: all at 4.53 Å, half at 7.51 Å and half at 10.28 Å, −2.8; none at 4.53 Å, half at 7.51 Å and all at 10.28 Å, −0.5; none at 4.53 Å, all at 7.51 Å and all at 10.28 Å, −0.4; this order (none at 4.53 Å, all at 7.51 Å and none at 10.28 Å), −0.3; parallel, 0. With each relaxed and with the full k-points, this state lies 0.3 meV per Gd below parallel spins. The gap depends on the order: in PBEsol and on the same k-points, the other state, with a net moment of 7.0 μB per formula unit, has a gap that is 0.07 eV narrower. The list leaves out further states, from −0.3 up.", "Band gap (PBEsol): 0.61 eV, direct, at Γ. Spin–orbit coupling, which is left out, may narrow this gap. In our tests on 257 tellurides, pooled over methods from PBE and r²SCAN to hybrids and G₀W₀, it took 0.2 eV off the gap in the median, and up to 0.6."]}, "run_times": {"this_calculation": ["The learned potential PET-OMat, first guess at the structure, which DFT may not use (18 atoms): 18 s on 4 vCPUs (AMD EPYC).", "VASP, PBEsol single point, 11 runs (spin-polarised): from 2.8 min (18 atoms, 24 k-points, light settings) to 64 min (36 atoms, 12 k-points, light settings) on 32 vCPUs, summing to 2.8 h.", "The learned potential PET-OMat, finite-difference Hessian to precondition DFT's relaxation, 4 runs: from 10 s to 16 s (both of those: 18 atoms) on 4 vCPUs (AMD EPYC), summing to 52 s.", "VASP, PBEsol relaxation, 5 runs (spin-polarised): from 17 min (18 atoms, 20 k-points, 5 steps) to 1.9 h (36 atoms, 30 k-points, 3 steps) on 32 vCPUs, summing to 3.9 h.", "VASP, PBEsol single point with band energies (18 atoms, 60 k-points, bands at 82 k-points, spin-polarised): 36 min on 32 vCPUs (AMD EPYC).", "Together these used 233 vCPU-hours."]}}